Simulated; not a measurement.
{"formula": "BaTm2S4", "space_group": "Pnma", "property": "refractive index and optical absorption", "method": {"name": "r²SCAN+rVV10 by independent particles, moved to HSE06's gap, without excitons, local fields, phonons or spin–orbit coupling", "program": "our DFT code"}, "notes": ["The 4f electrons of Tm are held in the core, so every transition from or to them is missing, and the real crystal can absorb light below these onsets.", "The onsets share the error of HSE06's gap. In our tests on six semiconductors with 4f electrons in the core, HSE06's gap was narrower than the measured one, mostly an edge of absorption, by 0.35 eV on average and by up to 0.6.", "The remaining notes are on the crystal's structure and ground state.", "Tm is calculated as trivalent, with its 4f electrons held in the core, so their moment and levels are left out. Its PAW file is pslibrary's, regenerated with an added f projector that was set by agreement with VASP.", "Tm's empty 4f level may really lie below the conduction band, and narrow the gap.", "The gap in r²SCAN+rVV10 is usually too narrow, unless a real 4f level lies inside it."], "values": {"refractive_index_at_long_wavelengths": 2.34, "electronic_permittivity": 5.48, "refractive_index_at_589_nm": 2.45, "refractive_index_at_589_nm_by_polarisation": {"along a": 2.42, "along b": 2.48, "along c": 2.46}, "birefringence_at_long_wavelengths": 0.044, "birefringence_at_589_nm": 0.057, "abbe_number": null, "onset_of_direct_absorption_at_1_per_μm_eV": 3.46, "onset_above_band_gap_eV": 0.87, "onset_of_direct_absorption_at_10_per_μm_eV": 4.08, "direct_absorption_at_589_nm_per_μm": 0, "efficiency_of_an_ideal_solar_cell_0.5_μm_thick_by_direct_absorption_percent": 2.0}, "structure": {"cell": {"a": 12.129, "b": 3.967, "c": 14.312}, "sites": [["Ba", "4c", 0.2415, 0.25, 0.1628], ["Tm", "4c", 0.0655, 0.25, 0.3916], ["Tm", "4c", 0.079, 0.25, 0.899], ["S", "4c", 0.0819, 0.25, 0.5764], ["S", "4c", 0.2933, 0.25, 0.8405], ["S", "4c", 0.3771, 0.25, 0.5232], ["S", "4c", 0.4768, 0.25, 0.283]], "relaxed_in": "r²SCAN+rVV10", "starting_structure": "a calculated one from the Materials Project"}, "ground_state": {"method": "r²SCAN+rVV10", "program": "our DFT code", "energy_above_hull_meV_per_atom": 0, "magnetic_order_without_4f_moments": "none"}, "notes_on_the_results": {"notes": ["Every transition is moved up by 0.55 eV, which makes the least direct gap 2.59 eV, as in HSE06. That is also its band gap.", "The transition across r²SCAN+rVV10's least direct gap, at Γ, is forbidden or nearly so: its Kane energy 2|p|²/m is under 0.01 eV. The first transition at that point whose mean Kane energy is 1 eV or more lies 1.04 eV higher.", "Direct absorption that is under 1 per μm, but can still matter in a thick piece, begins at the least direct gap of 2.59 eV.", "Some polarisation reaches 1 per μm at 3.28 eV, and at 3.58 eV all of them do, a spread of 0.30 eV. By axis, it is first reached at 3.46 eV along a, 3.58 eV along b and 3.28 eV along c.", "Up to 10 eV, the mean ε₂, smoothed, has peaks of 8.3 at 5.0 eV and 7.9 at 7.4 eV.", "The mean index rises by 0.0924 from 656 to 486 nm, for an Abbe number of 15.7, which doesn't count, since the crystal absorbs at or near those wavelengths.", "Sunlight (AM1.5G) offers 5.2 mA/cm² above the band gap of 2.59 eV, of which a film 500 nm thick on a mirror, with no reflection at its front, absorbs 1.0. With only the radiative loss of a perfect absorber with that gap, a film's efficiency would be 2.0%."], "on_the_method": {"known_error": "We have no test with 4f electrons held in the core, and in our tests on 54 other crystals with direct gaps over 1.2 eV, it missed the refractive index measured below the gap by 3% on average."}}, "run_times": {"this_property": ["Our DFT code, HSE06 single point with band energies (28 atoms, 12 k-points, bands at 2 k-points): 4.4 min on 32 vCPUs (AMD EPYC).", "Our DFT code, r²SCAN+rVV10 single point with independent-particle optics, 2 runs (28 atoms, 24 k-points): 31 s (1 k-point for the optics, 108 empty bands) and 14 min (186 empty bands) on 16 vCPUs (AMD EPYC).", "Together these used 6.2 vCPU-hours."]}}